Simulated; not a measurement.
{"formula": "BaGa2Ge2O8", "space_group": "C2/c", "property": "refractive index and optical absorption", "method": {"name": "r²SCAN by independent particles, moved to HSE06's gap, without excitons, local fields, phonons or spin–orbit coupling", "program": "dft", "known_error": "In our tests on 54 crystals with direct gaps over 1.2 eV, it missed the refractive index measured below the gap by 3% on average, while Abbe numbers were about a quarter too high, and absorption near the edge was often only half the measured."}, "notes": ["The remaining notes are on the crystal's structure and ground state.", "A real form can lie above another if it is made at high pressure or temperature. DFT can also misrank two forms, as r²SCAN puts rutile above anatase, and hcp Co above bcc.", "The gap in r²SCAN is typically 20 to 30% too narrow, by our tests."], "structure": {"cell": {"a": 13.833, "b": 13.563, "c": 8.93, "beta": 101.08}, "sites": [["Ba", "8f", 0.1839, 0.2497, 0.2089], ["Ga", "8f", 0.0762, 0.1275, 0.5257], ["Ga", "8f", 0.134, 0.4319, 0.8858], ["Ge", "8f", 0.0769, 0.3651, 0.5183], ["Ge", "8f", 0.1419, 0.0706, 0.8964], ["O", "8f", 0.0501, 0.3714, 0.9937], ["O", "8f", 0.0572, 0.1218, 0.9974], ["O", "8f", 0.1043, 0.2486, 0.4527], ["O", "8f", 0.1203, 0.4357, 0.381], ["O", "8f", 0.1305, 0.0565, 0.3876], ["O", "8f", 0.1455, 0.3784, 0.7024], ["O", "8f", 0.146, 0.1237, 0.7202], ["O", "8f", 0.2487, 0.3792, 0.9973]], "relaxed_in": "r²SCAN", "starting_structure": "a measured one from the Crystallography Open Database"}, "values": {"refractive_index_at_long_wavelengths": 1.66, "electronic_permittivity": 2.77, "refractive_index_at_589_nm": 1.68, "refractive_index_at_589_nm_by_polarisation": {"at 37° from a": 1.67, "along b": 1.68, "at 25° from c": 1.7}, "birefringence_at_long_wavelengths": 0.03, "birefringence_at_589_nm": 0.031, "abbe_number": 49, "onset_of_direct_absorption_at_1_per_μm_eV": 5.55, "onset_above_band_gap_eV": 0.22, "onset_of_direct_absorption_at_10_per_μm_eV": 6.11, "direct_absorption_at_589_nm_per_μm": 0, "efficiency_of_an_ideal_solar_cell_0.5_μm_thick_by_direct_absorption_percent": 0.0}, "ground_state": {"method": "r²SCAN", "program": "dft", "energy_above_hull_meV_per_atom": 16, "magnetic_order": "none"}, "notes_on_the_results": {"notes": ["Every transition is moved up by 1.21 eV, which makes the least direct gap 5.34 eV, as in HSE06. That is also its band gap, to within 0.02 eV.", "The transition across r²SCAN's least direct gap, at Γ, is weak: its Kane energy 2|p|²/m is 0.03 eV, as a mean over polarisations. That is summed over the 2 transitions within about 0.03 eV of the lowest. The first transition at that point whose mean Kane energy is 1 eV or more lies 0.20 eV higher.", "Some polarisation reaches 1 per μm at 5.49 eV, and at 5.75 eV all of them do, a spread of 0.25 eV. The first polarisation lies at 42° from a and the last at 18° from c, 77° apart.", "Up to 12 eV, the mean ε₂, smoothed by 0.1 eV, has a peak of 2.6 at 9.0 eV.", "The onsets share the error of HSE06's gap. In our tests on crystals other than halides to which it gave 4 to 6 eV, HSE06 missed 14 measured band gaps by 0.4 eV on average, nearly always too narrow, and 28 edges of absorption by as much, either way.", "The remaining notes are on the crystal's structure and ground state.", "The crystal lies 16 meV per atom above another structure of this formula, a measured one (COD 2106905) in space group P2_1/c."]}, "run_times": {"this_property": ["HSE06 single point with band energies (52 atoms, 8 k-points, bands at 3 k-points): 41 s on 32 vCPUs (AMD EPYC).", "r²SCAN single point with independent-particle optics (52 atoms, 24 k-points, 12-point k-mesh for the optics, 412 bands, k·p interpolation between the k-points): 92 s on 16 vCPUs (AMD EPYC).", "r²SCAN single point with independent-particle optics (52 atoms, 24 k-points, 1 k-point for the optics, 114 empty bands): 40 s on 16 vCPUs (AMD EPYC).", "Together these used 57 vCPU-minutes."]}}